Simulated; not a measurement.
{"formula": "TeO2", "space_group": "P2_12_12_1", "property": "point defect", "of": {"defect": "Nb on Te's site"}, "method": {"name": "r²SCAN supercell at one k-point, searched from several starting structures in PBEsol, relaxed in VASP, given its energies by single points in our DFT code, corrected for its size, and set against HSE06's band edges", "program": "VASP 6.6.1 for the supercells' structures, with our DFT code for their energies, our DFT code for the band edges and the permittivity, and pydefect 0.10.1 for the correction", "known_error": "Twenty donors' levels were 0.15 eV from measured ones on average, but the seven deeper than 0.1 eV were 0.4 off and the worst 1.4; formation energies were 0.5 eV off for Schottky and Frenkel pairs, nearly all in halides, and a like calculation of neutral oxygen vacancies was 0.8 eV off. All those tests but the oxygen vacancies' had VASP's energies for the supercells, and not our DFT code's. The cells weren't relaxed again in our DFT code, which would usually change the energies only slightly. A capture's relaxation and emission peak are more sensitive to that."}, "notes": ["Charges from +1 to −3 were calculated, in a supercell of 48 atoms whose images lie 9.8 Å apart. There, at one mean-value k-point, away from Γ, VASP relaxed 18 defect structures with PBEsol, and then, with r²SCAN, the best at each charge that the defect held. A relaxation stops, often at its first step in the second functional, once it is predicted to gain under 4 meV more in the first or 8 meV in the second, and that gain is counted. One that runs out of steps may have up to 50 meV left. The size correction (after Kumagai and Oba) uses a static permittivity of 11 to 22 by axis.", "The remaining notes are on the crystal's structure and ground state.", "The gap in r²SCAN is typically 20 to 30% too narrow, by our tests.", "With spin–orbit coupling a gap in r²SCAN is usually too narrow, so it needn't be nearer the real one than the gap without."], "caution": "Some of these results are doubtful; see the notes after them.", "values": {"host_band_gap_eV": 4.25, "stable_charges": [1, -1], "further_charges_may_be_stable": true, "transition_levels": [{"charges": "+1/-1", "above_valence_band_eV": 2.47, "below_conduction_band_eV": 1.77}], "formation_energy_with_fermi_level_at_valence_band_top_eV": {"+1": -0.45, "0": 2.27, "-1": 4.5}, "formation_energy_with_fermi_level_in_mid_gap_eV": 1.68, "growth_for_these_energies": {"favours_the_defect": "most", "chemical_potentials_from_elements_at_0_K_eV": {"Nb": -6.26, "Te": 0.0}, "in_equilibrium_with": ["elemental Te", "solid Nb₂Te₄O₁₃ from the Materials Project"]}, "capture_of_a_carrier": {"charge_before": -1, "captures": "hole", "zero_phonon_line_eV": 2.23, "relaxation_energy_eV": 1.12, "mean_phonon_energy_meV": null, "huang_rhys_factor": null, "classical_barrier_to_nonradiative_capture_eV": null, "emission_peak_if_radiative_eV": 1.11, "emission_width_at_300_K_eV": 0.61}}, "structure": {"cell": {"a": 4.433, "b": 4.882, "c": 8.785}, "sites": [["Te", "4a", 0.1184, 0.0321, 0.3975], ["O", "4a", 0.1712, 0.2464, 0.2246], ["O", "4a", 0.2252, 0.3572, 0.5397]], "relaxed_in": "r²SCAN", "starting_structure": "a measured one from the Crystallography Open Database"}, "ground_state": {"method": "r²SCAN", "program": "our DFT code", "energy_above_hull_meV_per_atom": 0, "magnetic_order": "none"}, "notes_on_the_results": {"notes": ["Aligned by the mean electrostatic potential, HSE06's valence-band top lies 0.50 eV below r²SCAN's, and its conduction-band bottom 0.28 eV above r²SCAN's, whose gap is 3.46 eV with the supercell's settings. These values leave out spin–orbit coupling, which narrows the ground state's gap by 0.13 eV. Unless it is said below, a deep level stays put while those edges move, so its depth changes by that edge's shift.", "The formation energies and levels are from single points in our DFT code with r²SCAN, at the same k-point, on the structures that VASP relaxed: the perfect cell's and the defect's at charges of +1, 0, −1, −2 and −3. The elements' energies are our DFT code's too, as the chemical potentials are. The structures, the spins, the orbitals that decide which states count and the relaxation that follows a capture are VASP's. So are r²SCAN's own gap and band edges above.", "The level (+1/−1) takes more than one electron at once (negative U), and there the charge 0 lies 0.24 eV higher.", "At a charge of +1, it has 4 O at 1.80 to 2.03 Å, where Te had 4 O at 1.86 to 2.18 Å, and lies 0.3 Å off the site, and one O atom has moved 0.9 Å off its site. At a charge of −1, it has 5 O at 1.82 to 2.07 Å, where Te had 4 O at 1.86 to 2.18 Å, and lies 0.3 Å off the site, and one O atom has moved 2.4 Å off its site. At a charge of −3, it has 5 O at 1.84 to 2.13 Å, where Te had 4 O at 1.86 to 2.18 Å, and one O atom has moved 2.7 Å off its site.", "At a charge of −1 the defect can capture a hole from the valence-band top, which frees 2.23 eV. The atoms then rearrange, by 17.2 amu^½ Å in mass-weighted distance, and give 1.12 eV to phonons, so the emission peaks at 1.11 eV. Of that relaxation, 0.19 eV is the correction for the cell's size, mostly for the ions' polarisation beyond it. The motion and its forces are only those within the cell. An atom moves by 1.5 Å or more, so that distance is too long if a like site lies nearer. By the forces that set off that motion, the phonons' mean energy is 38 meV, and so the Huang–Rhys factor is 30. That makes the band 0.48 eV wide at half its height in the cold, and 0.61 eV at 300 K. The two states' parabolas cross 0.27 eV up, which is the classical barrier to capture without light. Any error in HSE06's gap passes into these energies. This capture is at the level (0/−1), 2.23 eV above the valence-band top and 2.02 eV below the conduction-band bottom. That isn't among the levels above, since the state at a charge of 0 misses being stable by 0.24 eV where it comes nearest. In that state, with one unpaired electron and 59% of the atoms' spin on one Te, it has 4 O at 1.83 to 2.01 Å, where Te had 4 O at 1.86 to 2.18 Å, and lies 0.5 Å off the site, and one O atom has moved 2.4 Å off its site. One pair of parabolas doesn't describe so long a move, so the phonons' energy, the Huang–Rhys factor and the barrier can't be trusted. In our tests in GaN, this method's emission peaks were 0.15 to 0.9 eV too low.", "At a charge of +1 and −3 at least one starting structure didn't settle, or rearranged the whole cell, and is left out. Where Nb has a partly filled d or f shell, its levels are less sure, since r²SCAN misplaces such a shell.", "At a charge of −3, but for the move of the conduction-band bottom to HSE06's, electrons are bound hardly more deeply than in the perfect crystal, if at all, and may lie on the host. So that charge isn't counted. Whether a charge more negative than −1 is stable isn't known, since that turns on an energy that this method can't give.", "These numbers aren't settled, and are only for information. With the Fermi level at the valence-band top, the formation energy came out at 8.19 eV at a charge of −2 and 11.36 eV at −3. Counted from the valence-band top, the runs put the level (−1/−3) at 3.43 eV.", "O₂ is taken as no richer than at 1000 K and 1 bar, and all else is at 0 K. With the Fermi level less than 0.45 eV above the valence-band top its energy is below zero, so it would form until it had pushed the Fermi level back.", "Only the nearest neighbours are listed, so longer bonds may be left out. HSE06 often makes so wide a gap too narrow, by a few tenths of an eV or, in the widest, by over 2 eV, so levels may lie further from one edge or both than is given, and one just inside the true gap may be missed. The edges' error also passes into the formation energies of charged states, and of those with a shallow or localised carrier."]}, "run_times": {"this_property": ["Our DFT code, r²SCAN single point, 7 runs: from 8 s (12 atoms, 48 k-points) to 23 s (48 atoms, 1 k-point, spin-polarised) on 4 vCPUs, summing to 1.7 min.", "Our DFT code, HSE06 single point with band energies (12 atoms, 32 k-points, bands at 4 k-points): 43 s on 16 vCPUs (AMD EPYC).", "Our DFT code, r²SCAN single point with band energies (12 atoms, 108 k-points, bands at 4 k-points): 9 s on 4 vCPUs (AMD EPYC).", "Our DFT code, r²SCAN DFPT Γ-point phonons, permittivity and Born charges with their ground state (12 atoms, 48 k-points, further k-points of its own for the field's response): 21 s on 16 vCPUs (AMD EPYC).", "pydefect, finite-size charge corrections, 20 runs: 2 to 3 s each on 4 vCPUs (AMD EPYC), summing to 45 s.", "Its runs, timed or not, include those on the perfect crystal, and any on an element, but not those behind its hull of competing phases."]}}